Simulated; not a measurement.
{"formula": "SrGa2B2O7", "space_group": "Cmcm", "property": "relaxed structure and formation energy", "method": {"name": "r²SCAN", "program": "dft", "known_error": "On oxides and halides in our tests, it missed measured formation enthalpies by 0.07 eV per atom and volumes by 1% on average. Its competing phases and elements may have used any of our builds. Put on one zero, their energies agreed within 0.13 meV per atom in nine of ten, but about one magnetic run in fifty ended in another state."}, "notes": ["A learned potential took the relaxation's first steps, and DFT finished it. No distortion of lower symmetry was looked for, except any that an order of spins or orbitals brings, so the crystal may be unstable against one.", "The hull is built from a list of measured and predicted phases of these elements, in the same method. Most of those were relaxed by a learned potential and then loosely by DFT, which in a few left the potential's cell as it was.", "A label such as O1 counts that element's sites, in the structure's order.", "Our list of phases has no other structure of this formula, so none was compared.", "The gap in r²SCAN is typically 20 to 30% too narrow, by our tests."], "values": {"formation_energy_eV_per_atom": -2.57, "energy_above_hull_meV_per_atom": 5, "cohesive_energy_eV_per_atom": 5.88, "band_gap_eV": 4.85, "gap_is_direct": false, "least_direct_gap_eV": 4.94, "density_g_per_cm3": 4.29, "volume_Å3_per_atom": 11.65, "magnetic_order": "none", "dimensions_of_bonding": 3, "is_polar": false, "nearest_neighbours_Å": {"B–O": 1.35, "Ga–O": 1.84, "Sr–O": 2.59}, "neighbours": {"Sr": "8 O (4 at 2.59, 2 at 2.60 and 2 at 3.13 Å) [2 more O at 3.52 Å]", "Ga": "5 O (3 at 1.84, 1 at 1.89 and 1 at 2.58 Å) [GaO₄ tetrahedron, angles 98 to 118°]", "B": "3 O (1 at 1.35, 1 at 1.37 and 1 at 1.40 Å)", "O1": "2 B at 1.40 Å (133° apart) and 2 Sr at 3.13 Å", "O2": "2 Ga at 1.84 Å (119° apart) and 2 Sr at 2.59 Å", "O3": "1 B at 1.37 Å, 1 Ga at 1.89 Å (B–O–Ga 105°) and 1 Sr at 2.60 Å", "O4": "1 B at 1.35 Å and 2 Ga at 1.84 and 2.58 Å"}, "shortest_distances_of_other_pairs_Å": {"Ga–B": 2.61, "Ga–Ga": 3.18, "Sr–Ga": 3.32}, "lowest_mixture_of_other_formulas": [{"formula": "SrB2O4", "space_group": "P2_1/c", "share_of_atoms": 0.583, "formation_energy_eV_per_atom": -2.923, "structure_is_by_analogy": true}, {"formula": "Ga2O3", "space_group": "C2/m", "share_of_atoms": 0.417, "formation_energy_eV_per_atom": -2.087, "structure_is_from": "the Materials Project"}], "energy_above_that_mixture_meV_per_atom": 5}, "measured": ["Measured at an unlisted temperature: a = 11.726 Å, b = 8.375 Å and c = 5.706 Å (Park and Barbier, Journal of Solid State Chemistry, 2000; COD 6000027). The relaxed volume is 0.2% smaller. In the measured cell, the relaxed fractional coordinates put every atom within 0.01 Å of its measured place.", "Measured: volume 11.67 Å³/atom (diffraction)."], "structure": {"cell": {"a": 11.71, "b": 8.372, "c": 5.702}, "sites": [["Sr", "4c", 0, 0.1835, 0.25], ["Ga", "8g", 0.2091, 0.9157, 0.25], ["B", "8g", 0.1093, 0.5961, 0.25], ["O", "4c", 0, 0.6624, 0.25], ["O", "8e", 0.1298, 0, 0], ["O", "8g", 0.1303, 0.4353, 0.25], ["O", "8g", 0.1996, 0.6965, 0.25]], "relaxed_in": "r²SCAN", "before_relaxation": {"source": "a measured one from the Crystallography Open Database", "space_group": "Cmcm", "cell": {"a": 11.726, "b": 8.375, "c": 5.706}, "sites": [["Sr", "4c", 0, 0.1844, 0.25], ["Ga", "8g", 0.209, 0.9153, 0.25], ["B", "8g", 0.1091, 0.5973, 0.25], ["O", "4c", 0, 0.6618, 0.25], ["O", "8e", 0.1303, 0, 0], ["O", "8g", 0.1308, 0.4346, 0.25], ["O", "8g", 0.1992, 0.6959, 0.25]]}}, "notes_on_the_results": {"notes": ["Through its 8 O, Sr shares edges with 2 Sr and 2 Ga, and corners with 2 Sr, 6 Ga and 6 B. Through its 5 O, Ga shares edges with 1 Sr and 1 B, and corners with 3 Sr, 4 Ga (Ga–O–Ga 119 to 152°) and 1 B. Through its 3 O, B shares an edge with 1 Ga, and corners with 3 Sr, 1 Ga and 1 B (B–O–B 133°).", "The formation energy is relative to fcc Sr (ferromagnetic in r²SCAN, unlike the real metal; the moments lower that metal by about 8 meV per Sr atom), α-Ga, α-rhombohedral B and O₂ molecules.", "The SrB₂O₄ in the mixture lies 7 meV per atom below a measured form, which is in space group Pbcn (COD 2004652).", "The relaxed crystal is itself among the listed phases, one from the Materials Project, and the Materials Project or the COD lists a sample in its space group.", "No moments survive from a start with parallel spins.", "The band gap is indirect, from a point near k = (0, 0.67, 0) to Γ. The least direct gap lies at Γ. Here k is in the reciprocal axes of the conventional cell."]}, "run_times": {"relaxation_and_ground_state": ["r²SCAN single point, 2 runs (24 atoms): 21 s (36 k-points, spin-polarised) and 41 s (160 k-points) on 4 vCPUs (Intel Xeon).", "r²SCAN relaxation (24 atoms, 36 k-points, 5 steps): 32 s on 4 vCPUs (Intel Xeon Platinum 8488C).", "r²SCAN single point with band energies, 2 runs (24 atoms, 36 k-points): 19 s (bands at 12 k-points) and 24 s (bands at 56 k-points) on 4 vCPUs (Intel Xeon).", "Together these used 9.1 vCPU-minutes."]}}